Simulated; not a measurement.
{"formula": "BiF4", "space_group": "I4/mmm", "property": "Bader charges", "method": {"name": "r²SCAN+rVV10, with Bader's analysis of the density", "program": "our DFT code", "known_error": "In our tests on over 100 crystals, our DFT code's and VASP's mean charges of an element differed by 0.01 e in the median, and by about 0.3 e at most, in perchlorates, where our DFT code's match a calculation with all the electrons."}, "notes": ["Sites are numbered by element in the order of the structure's list, and are given only where an element's atoms differ by 0.05 e or more.", "A Bader charge is not an oxidation state: in a salt it's usually smaller, and in an alloy it also counts how the atoms share the space.", "Our own script averages the atoms' charges, and gives any maximum of the density on a bond between two like atoms of a non-metal or metalloid to those atoms.", "The values leave out spin–orbit coupling.", "The remaining notes are on the crystal's structure and ground state.", "The gap of a halide in r²SCAN+rVV10 is typically 25 to 35% too narrow, by our tests."], "values": {"mean_charges_e": {"Bi": 2.64, "F": -0.66}, "charges_of_unlike_sites_e": {"Bi1": 2.95, "Bi2": 2.33}, "mean_basin_volumes_Å3": {"Bi": 14.0, "F": 14.7}}, "structure": {"cell": {"a": 5.336, "c": 10.536}, "sites": [["Bi", "2a", 0, 0, 0], ["Bi", "2b", 0, 0, 0.5], ["F", "16m", 0.2327, 0.2327, 0.1143]], "relaxed_in": "r²SCAN+rVV10", "starting_structure": "a calculated one from the Materials Project"}, "ground_state": {"method": "r²SCAN+rVV10", "program": "our DFT code", "energy_above_hull_meV_per_atom": 110, "magnetic_order": "none"}, "notes_on_the_results": {"notes": ["The basins leave out 3% of the cell, where the density is under 0.001 electrons per bohr³.", "The remaining notes are on the crystal's structure and ground state.", "Another structure of this formula, one from Alexandria in space group I4_1/amd, lies 46 meV per atom below the crystal."]}, "run_times": {"this_property": ["Our DFT code, r²SCAN+rVV10 single point with Bader charges (10 atoms, 245 k-points): 10 s on 4 vCPUs (AMD EPYC)."]}}